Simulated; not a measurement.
{"formula": "CaCuSF", "space_group": "P4/nmm", "property": "point defect", "of": {"defect": "O on F's site"}, "method": {"name": "r²SCAN supercell at one k-point, searched from several starting structures in PBEsol, relaxed in VASP, given its energies by single points in our DFT code, corrected for its size, and set against HSE06's band edges", "program": "VASP 6.6.1 for the supercells' structures, with our DFT code for their energies, our DFT code for the band edges and the permittivity, and pydefect 0.10.1 for the correction", "known_error": "Twenty-four acceptors' levels were 0.26 eV from measured ones on average, and mostly too deep; formation energies were 0.5 eV off for Schottky and Frenkel pairs, nearly all in halides, and a like calculation of neutral oxygen vacancies was 0.8 eV off. All those tests but the oxygen vacancies' had VASP's energies for the supercells, and not our DFT code's. The cells weren't relaxed again in our DFT code, which would usually change the energies only slightly."}, "notes": ["Charges from +1 to −1 were calculated, in a supercell of 64 atoms whose images lie 10.7 Å apart. There, at one mean-value k-point, away from Γ, VASP relaxed eight defect structures with PBEsol, and then, with r²SCAN, the best at each charge that the defect held. A relaxation stops, often at its first step in the second functional, once it is predicted to gain under 4 meV more in the first or 8 meV in the second, and that gain is counted. One that runs out of steps may have up to 50 meV left. The size correction (after Kumagai and Oba) uses a static permittivity of 12.2 to 14.8 by axis.", "The remaining notes are on the crystal's structure and ground state.", "r²SCAN puts Cu's and Ag's filled d levels too high, so such a compound's gap is typically 0.6 to 1.1 eV too narrow, and can close."], "caution": "Some of these results are doubtful; see the notes after them.", "values": {"host_band_gap_eV": 2.9, "stable_charges": [0, -1], "transition_levels": [{"charges": "0/-1", "above_valence_band_eV": 0.11, "below_conduction_band_eV": 2.79, "kind": "shallow acceptor"}], "formation_energy_with_fermi_level_at_valence_band_top_eV": {"0": 1.12, "-1": 1.24}, "formation_energy_with_fermi_level_in_mid_gap_eV": -0.21, "growth_for_these_energies": {"favours_the_defect": "most", "chemical_potentials_from_elements_at_0_K_eV": {"O": -2.36, "F": -4.24}, "in_equilibrium_with": ["elemental Cu", "solid CaF₂ from the Materials Project", "solid CaS from the Materials Project", "solid Cu₃S₂ (structure by analogy)", "solid CaSO₄ from the Materials Project"]}}, "structure": {"origin_choice": 2, "cell": {"a": 3.784, "c": 8.382}, "sites": [["Ca", "2c", 0.25, 0.25, 0.3402], ["Cu", "2a", 0.75, 0.25, 0], ["S", "2c", 0.25, 0.25, 0.8247], ["F", "2b", 0.75, 0.25, 0.5]], "relaxed_in": "r²SCAN", "starting_structure": "a calculated one, made by putting other elements into a structure from the Materials Project or the Crystallography Open Database and relaxing it with the learned potential PET-OMat"}, "ground_state": {"method": "r²SCAN", "program": "our DFT code", "energy_above_hull_meV_per_atom": 3, "magnetic_order": "none"}, "notes_on_the_results": {"notes": ["Aligned by the mean electrostatic potential, HSE06's valence-band top lies 0.68 eV below r²SCAN's, and its conduction-band bottom 0.11 eV above r²SCAN's, whose gap is 2.11 eV with the supercell's settings. Unless it is said below, a deep level stays put while those edges move, so its depth changes by that edge's shift.", "The formation energies and levels are from single points in our DFT code with r²SCAN, at the same k-point, on the structures that VASP relaxed: the perfect cell's and the defect's at a charge of −1. The elements' energies are our DFT code's too, as the chemical potentials are. The structures, the spins, the orbitals that decide which states count and the band masses are VASP's. So are r²SCAN's own gap and band edges above.", "The level (0/−1) is shallow: no deeper state of its hole was found by a search that began in PBEsol, and a hydrogen-like model with a calculated band mass of 1.6 free-electron masses binds it by roughly 0.11 eV.", "At a charge of −1, it has 4 Ca at 2.20 Å and 4 F at 2.75 Å, where F had 4 Ca at 2.32 Å and 4 F at 2.68 Å.", "These energies put the crystal 3 meV per atom above its competing phases of other formulas, which is within the functional's error, so it is taken as level with them, which narrows the chemical potentials' range or fixes them.", "F₂ and O₂ are taken as no richer than at 1000 K and 1 bar, and all else is at 0 K. With the Fermi level less than 1.66 eV below the conduction-band bottom its energy is below zero, so it would form until it had pushed the Fermi level back.", "Only the nearest neighbours are listed, so longer bonds may be left out. HSE06 often makes so wide a gap too narrow, by a few tenths of an eV or, in the widest, by over 2 eV, so levels may lie further from one edge or both than is given, and one just inside the true gap may be missed. The edges' error also passes into the formation energies of charged states, and of those with a shallow or localised carrier."]}, "run_times": {"this_property": ["Our DFT code, r²SCAN single point (8 atoms, 72 k-points): 7 s on 4 vCPUs (AMD EPYC).", "Our DFT code, HSE06 single point (8 atoms, 72 k-points): 14 s on 16 vCPUs (AMD EPYC).", "Our DFT code, r²SCAN single point with band energies (8 atoms, 144 k-points, bands at 4 k-points): 9 s on 4 vCPUs (AMD EPYC).", "Our DFT code, r²SCAN DFPT Γ-point phonons, permittivity and Born charges with their ground state (8 atoms, 128 k-points, further k-points of its own for the field's response): 27 s on 16 vCPUs (AMD EPYC).", "pydefect, finite-size charge corrections, 7 runs: 2 to 5 s each on 4 vCPUs, summing to 17 s.", "Our DFT code, r²SCAN single point, 2 runs (64 atoms, 1 k-point): 20 s (charged cell) and 21 s on 4 vCPUs (Intel Xeon).", "Its runs, timed or not, include those on the perfect crystal, and any on an element, but not those behind its hull of competing phases."]}}